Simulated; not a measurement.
{"formula": "In3Se", "space_group": "Imma", "property": "plasma frequency and Fermi velocity", "method": {"name": "r²SCAN+rVV10", "program": "The DFT code and BoltzTraP2 26.3.1", "known_error": "In our tests on 28 metals, its plasma frequencies missed the measured ones by 13% in the median and were mostly too high, most of all in the magnets Fe and FeSn, at 1.7 and 2.6 times the measured."}, "notes": ["BoltzTraP2 interpolated the bands from 3014 irreducible k-points. The sums over the Fermi surface are at 300 K, without spin–orbit coupling. The plasma frequency is Drude's, unscreened. All electrons are taken to have one mean free path λ, which isn't calculated. Correlations that make electrons heavier are left out."], "values": {"plasma_frequency_eV": 4.78, "rms_fermi_velocity_1e5_m_per_s": 7.82, "resistivity_times_mean_free_path_1e-16_ohm_m2": 18.2, "lowest_plasma_frequency_eV": 4.57, "highest_plasma_frequency_eV": 5.13, "resistivity_times_mean_free_path_along_best_axis_1e-16_ohm_m2": 15.1, "resistivity_times_mean_free_path_along_worst_axis_1e-16_ohm_m2": 21.0}, "structure": {"cell": {"a": 7.835, "b": 8.757, "c": 6.163}, "sites": [["In", "4e", 0, 0.25, 0.1534], ["In", "8g", 0.25, 0.5119, 0.25], ["Se", "4e", 0, 0.25, 0.6933]], "relaxed_in": "r²SCAN+rVV10", "starting_structure": "a calculated one from the Alexandria database"}, "ground_state": {"method": "r²SCAN+rVV10", "program": "dft", "energy_above_hull_meV_per_atom": 72, "magnetic_order": "none"}, "notes_on_the_results": {"notes": ["The plasma frequency is 5.13 eV along b, 4.60 along a and 4.57 along c, with a root mean square of 4.78. On their own k-mesh, these sums have 0.38 states per eV and atom at the Fermi level.", "The resistivity times λ is 15.1 × 10⁻¹⁶ Ω m² along b, 19.5 along a and 21.0 along c, with a harmonic mean of 18.2."]}, "run_times": {"this_property": ["r²SCAN+rVV10 single point with band energies, 10 runs (8 atoms, 256 k-points): from 6 s (bands at 71 k-points) to 36 s (bands at 1,507 k-points) on 16 vCPUs (AMD EPYC), summing to 3.3 min.", "BoltzTraP2, band interpolation and Boltzmann transport, 5 runs (8 atoms, 4 bands): from 7 s (71 irreducible k-points) to 57 s (3,014 irreducible k-points) on 4 vCPUs (AMD EPYC), summing to 94 s.", "Together these used 59 vCPU-minutes."]}}